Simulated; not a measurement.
{"formula": "Ta4Nb4W", "space_group": "I4/mmm", "property": "Bader charges", "method": {"name": "r²SCAN, with Bader's analysis of the density", "program": "our DFT code", "known_error": "In our tests on over 100 crystals, our DFT code's and VASP's mean charges of an element differed by 0.01 e in the median, and by about 0.3 e at most, in perchlorates, where our DFT code's match a calculation with all the electrons."}, "notes": ["A Bader charge is not an oxidation state: in a salt it's usually smaller, and in an alloy it also counts how the atoms share the space.", "Our own script averages the atoms' charges, and gives any maximum of the density on a bond between two like atoms of a non-metal or metalloid to those atoms.", "Electrons between the atoms, as in an electride, count as an atom's unless the density has a maximum there.", "The values leave out spin–orbit coupling."], "structure": {"cell": {"a": 9.878, "c": 3.273}, "sites": [["Ta", "8h", 0.3377, 0.3377, 0], ["Nb", "8i", 0.3344, 0, 0], ["W", "2a", 0, 0, 0]], "relaxed_in": "r²SCAN", "starting_structure": "a calculated one from the Alexandria database"}, "values": {"mean_charges_e": {"Ta": 0.14, "Nb": 0.09, "W": -0.91}, "mean_basin_volumes_Å3": {"Ta": 17.8, "Nb": 17.2, "W": 20.0}}, "ground_state": {"method": "r²SCAN", "program": "our DFT code", "energy_above_hull_meV_per_atom": 3, "magnetic_order": "none"}, "run_times": {"this_property": ["Our DFT code, r²SCAN single point with Bader charges (9 atoms, 648 k-points): 47 s on 4 vCPUs (AMD EPYC)."]}}